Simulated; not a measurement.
{"formula": "Bi3(TeO6)(BO3)", "space_group": "P6_3", "property": "point defect", "of": {"defect": "F on O's site", "site": ["O", "6c", 0.2141, 0.7538, 0.3395]}, "method": {"name": "r²SCAN supercell at one k-point, searched from several starting structures in PBEsol, corrected for its size, and set against HSE06's band edges", "program": "VASP 6.6.1, with our DFT code for the band edges and the permittivity, and pydefect 0.10.1 for the correction", "known_error": "Twenty donors' levels were 0.15 eV from measured ones on average, but the seven deeper than 0.1 eV were 0.4 off and the worst 1.4; formation energies were 0.5 eV off for Schottky and Frenkel pairs, nearly all in halides, and a like calculation of neutral oxygen vacancies was 0.8 eV off."}, "notes": ["Only the nearest neighbours are listed, so longer bonds may be left out. In such a compound of Bi, HSE06's gap may be too wide as well as too narrow, and the levels' depths err with it. The edges' error also passes into the formation energies of charged states, and of those with a shallow or localised carrier.", "The remaining notes are on the crystal's structure and ground state.", "With spin–orbit coupling a gap in r²SCAN is usually too narrow, so it needn't be nearer the real one than the gap without."], "values": {"host_band_gap_eV": 4.03, "stable_charges": [1, -1], "transition_levels": [{"charges": "+1/-1", "above_valence_band_eV": 2.57, "below_conduction_band_eV": 1.46}], "formation_energy_with_fermi_level_at_valence_band_top_eV": {"+1": -1.46, "0": 1.49, "-1": 3.68}, "formation_energy_with_fermi_level_in_mid_gap_eV": 0.55, "growth_for_these_energies": {"favours_the_defect": "most", "chemical_potentials_from_elements_at_0_K_eV": {"F": -3.23, "O": -1.61}, "in_equilibrium_with": ["solid Bi₇O₅F₁₁ from the Materials Project", "solid Bi₂O₂(TeO₃) from the Materials Project", "solid Bi₂O(TeO₃)₂ from the Materials Project", "solid BiB₂O₄F from the Materials Project"]}, "capture_of_a_carrier": {"charge_before": -1, "captures": "hole", "zero_phonon_line_eV": 2.19, "relaxation_energy_eV": 1.21, "mean_phonon_energy_meV": 47, "huang_rhys_factor": 26.0, "classical_barrier_to_nonradiative_capture_eV": 0.2, "emission_peak_if_radiative_eV": 0.98, "emission_width_at_300_K_eV": 0.66}}, "structure": {"cell": {"a": 8.798, "c": 5.87}, "sites": [["Bi", "6c", 0.0491, 0.3466, 0], ["B", "2a", 0, 0, 0.1851], ["Te", "2b", "1/3", "2/3", 0.5275], ["O", "6c", 0.079, 0.1799, 0.6798], ["O", "6c", 0.1249, 0.5842, 0.7161], ["O", "6c", 0.2141, 0.7538, 0.3395]], "relaxed_in": "r²SCAN", "starting_structure": "a measured one from the Crystallography Open Database"}, "ground_state": {"method": "r²SCAN", "program": "our DFT code", "energy_above_hull_meV_per_atom": 0, "magnetic_order": "none"}, "notes_on_the_results": {"notes": ["Charges from +1 to −1 were calculated, in a supercell of 84 atoms whose images lie 10.6 Å apart. There, at one mean-value k-point, away from Γ, VASP relaxed 13 defect structures with PBEsol, and then, with r²SCAN, the best at each charge that the defect held. A relaxation stops, often at its first step in the second functional, once it is predicted to gain under 4 meV more in the first or 8 meV in the second, and that gain is counted. One that runs out of steps may have up to 50 meV left. The size correction (after Kumagai and Oba) uses a static permittivity of 18 to 44 by axis. Of three sites it is on the one that is lowest at a charge of +1, by 0.06 and 0.39 eV in PBEsol. Its other charges were started only there, and on another site its levels may differ.", "Aligned by the mean electrostatic potential, HSE06's valence-band top lies 0.51 eV below r²SCAN's, and its conduction-band bottom 0.21 eV above r²SCAN's, whose gap is 3.31 eV with the supercell's settings. These values leave out spin–orbit coupling, which narrows the ground state's gap by 0.45 eV. Unless it is said below, a deep level stays put while those edges move, so its depth changes by that edge's shift.", "The level (+1/−1) takes more than one electron at once (negative U), and there the charge 0 lies 0.38 eV higher.", "At a charge of +1, it has 1 Te at 2.05 Å and 2 Bi at 2.47 to 2.58 Å, where O had 1 Te at 1.93 Å and 2 Bi at 2.23 to 2.50 Å. At a charge of −1, it has 2 Bi at 2.31 to 2.40 Å, 2 O at 2.62 to 2.71 Å and 1 Te at 2.63 Å, where O had 1 Te at 1.93 Å and 2 Bi at 2.23 to 2.50 Å, and lies 0.8 Å off the site.", "At a charge of −1 the defect can capture a hole from the valence-band top, which frees 2.19 eV. The atoms then move, by 5.0 amu^½ Å in mass-weighted distance, and give 1.21 eV to phonons, so the emission peaks at 0.98 eV. Of that relaxation, 0.28 eV is the correction for the cell's size, mostly for the ions' polarisation beyond it. The motion and its forces are only those within the cell. By the forces that set off that motion, the phonons' mean energy is 47 meV, and so the Huang–Rhys factor is 26. That makes the band 0.56 eV wide at half its height in the cold, and 0.66 eV at 300 K. The two states' parabolas cross 0.20 eV up, which is the classical barrier to capture without light. Any error in HSE06's gap passes into these energies. This capture is at the level (0/−1), 2.19 eV above the valence-band top and 1.84 eV below the conduction-band bottom. That isn't among the levels above, since the state at a charge of 0 misses being stable by 0.38 eV where it comes nearest. In that state, with one unpaired electron and 85% of the atoms' spin on one Te and four O, it has 2 Bi at 2.30 to 2.44 Å, 1 Te at 2.36 Å and 1 O at 2.76 Å, where O had 1 Te at 1.93 Å, 2 Bi at 2.23 to 2.50 Å and 1 O at 2.56 Å, and lies 0.3 Å off the site. Stiff modes rule the phonons' mean energy, so the Huang–Rhys factor is a lower bound. The hole is taken from its band's edge, though by this method it first traps itself in this crystal, by 0.33 eV, which would lower the zero-phonon line by as much. In our tests in GaN, this method's emission peaks were 0.15 to 0.9 eV too low.", "F₂ and O₂ are taken as no richer than at 1000 K and 1 bar, and all else is at 0 K. With the Fermi level less than 1.46 eV above the valence-band top, or less than 0.35 eV below the conduction-band bottom, its energy is below zero, so it would form until it had pushed the Fermi level back.", "The remaining notes are on the crystal's structure and ground state.", "Without spin–orbit coupling, a wide gap in r²SCAN of an oxide of Bi is typically within about 10% of the measured edge of absorption."]}, "run_times": {"this_property": ["Our DFT code, HSE06 single point with band energies (28 atoms, 36 k-points, bands at 4 k-points): 3.6 min on 16 vCPUs (AMD EPYC).", "Our DFT code, r²SCAN single point with band energies (28 atoms, 80 k-points, bands at 4 k-points): 34 s on 4 vCPUs (AMD EPYC).", "Our DFT code, r²SCAN DFPT Γ-point phonons, permittivity and Born charges with their ground state (28 atoms, 36 k-points, further k-points of its own for the field's response): 1.8 min on 16 vCPUs (AMD EPYC).", "pydefect, finite-size charge corrections, 13 runs: 2 to 5 s each on 4 vCPUs, summing to 42 s.", "Its runs, timed or not, include those on the perfect crystal, and any on an element, but not those behind its hull of competing phases."]}}